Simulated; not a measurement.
{"formula": "LaNiPdSnAs", "space_group": "P4/nmm", "property": "electric field gradients and quadrupole couplings", "method": {"name": "r²SCAN", "program": "our DFT code", "known_error": "In our tests on 74 crystals, 83 quadrupole couplings of various elements lay typically 10% from the measured ones, and within 25% four times in five, though small ones can be far off."}, "notes": ["The gradients are for atoms at rest. Vzz is the tensor's principal value of largest size. A coupling is the size of eQVzz/h, for the isotope's tabulated quadrupole moment Q (Stone, IAEA, INDC(NDS)-0833, 2021).", "Spin–orbit coupling is left out, which can move the gradients at and beside Sn. In our tests it moved some heavy elements' by next to nothing, and Bi's in Bi₂Se₃ by over half.", "The gradient at Ni is less sure than the known error says. In our repeats of gradients over 0.3 × 10²¹ V/m² that passed our other checks, our DFT code's and VASP's sizes differed by over a quarter at 17 of 48 sites of Ni and 12 of 44 of Ir, against 4% of all others."], "caution": "Some of these results are doubtful; see the notes after them.", "values": {"sites": {"La": {"Vzz_1e21_V_per_m2": -4.14, "asymmetry": 0.0, "isotope": "139La", "quadrupole_coupling_size_MHz": 20.6, "highest_NQR_line_MHz": 4.42}, "Ni": {"Vzz_1e21_V_per_m2": -1.24, "asymmetry": 0.0, "isotope": "61Ni", "quadrupole_coupling_size_MHz": 4.85, "highest_NQR_line_MHz": 2.42}, "Pd": {"Vzz_1e21_V_per_m2": null}, "Sn": {"Vzz_1e21_V_per_m2": 0.64, "asymmetry": 0.0}, "As": {"Vzz_1e21_V_per_m2": -8.55, "asymmetry": 0.0, "Vzz_axis": "along c", "isotope": "75As", "quadrupole_coupling_size_MHz": 64.3, "highest_NQR_line_MHz": 32.2}}}, "structure": {"origin_choice": 2, "cell": {"a": 4.464, "c": 9.978}, "sites": [["La", "2c", 0.25, 0.25, 0.2721], ["Ni", "2c", 0.25, 0.25, 0.5926], ["Pd", "2a", 0.75, 0.25, 0], ["Sn", "2c", 0.25, 0.25, 0.852], ["As", "2b", 0.75, 0.25, 0.5]], "relaxed_in": "r²SCAN", "starting_structure": "a calculated one from the Open Quantum Materials Database"}, "ground_state": {"method": "r²SCAN", "program": "our DFT code", "energy_above_hull_meV_per_atom": 72, "magnetic_order": "none"}, "notes_on_the_results": {"notes": ["In 10²¹ V/m², Vzz comes out as −1.83 (asymmetry 0.00) at Pd. That isn't given as a value, since it's what is left of large parts that cancel, on which our codes have disagreed.", "By Löwdin's projections, As's p orbital along the axis of Vzz holds 1.32 electrons, and the two across it 1.18 each on average. These counts move charge from anions to cations, so they compare only between sites with like neighbours, and to about 0.03 electron. In our tests an imbalance of under 0.2 electron followed the gradient poorly.", "At La, Ni and Sn, a coarser mesh of k-points may change the gradient by up to a quarter, or by 0.04 × 10²¹ V/m² where it is small."]}, "run_times": {"this_property": ["Our DFT code, r²SCAN single point with electric field gradients, 2 runs (10 atoms): 15 s (968 k-points) and 29 s (1,944 k-points) on 16 vCPUs (AMD EPYC).", "Our DFT code, r²SCAN single point (10 atoms, 432 k-points): 40 s on 4 vCPUs (AMD EPYC).", "Together these used 14 vCPU-minutes."]}}